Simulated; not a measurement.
{"formula": "Y2Ni4SbAs3", "space_group": "P-4m2", "property": "optical response and colour of a metal", "method": {"name": "r²SCAN", "program": "dft", "known_error": "In our tests on 21 metals, its reflectance near 633 nm missed the measured one by 4 percentage points in the median, but by 19 to 28 in copper, TiN and AuAl₂, and in an earlier test by 38 in VN."}, "notes": ["The spectrum is that of independent particles, without local fields or spin–orbit coupling. The free electrons' damping isn't calculated, but taken as 0.1 eV. The transitions between bands are smeared by 0.1 eV, and their lifetimes, which would smooth peaks and dips, are left out.", "A reflectance is a flat surface's at normal incidence, and the colour is that of its mirror reflection in daylight. They and ε are means over polarisations. The film is free-standing and has that mean ε, and the sunlight is AM1.5G. The sphere is far smaller than the wavelength, and a value for a range is a mean over photon energy.", "The lowest plasmon is taken as the first energy at which ε₁ rises through zero with an ε₂ under 2, or under 5 if that zero is sharp. The strongest peak of energy loss can lie far higher. Over 8 eV ε₁ often grazes zero, so the plasmon can be many eV wide, and another zero could have counted. Its energy hasn't been tested against measurement."], "values": {"unscreened_plasma_energy_of_free_electrons_eV": 3.51, "polarisation_of_plasmon_and_onset": "none, as they are those of the mean ε", "lowest_plasmon_eV": 17.49, "interband_onset_eV": null, "reflectance_percent": {"450 nm": 47, "550 nm": 50, "633 nm": 49, "650 nm": 49}, "permittivity_at_633_nm": {"ε1": 3.1, "ε2": 18}, "interband_ε2": {"0.5 eV": 69, "0.75 eV": 38, "1 eV": 24, "1.25 eV": 20, "1.5 eV": 14, "2 eV": 18, "3 eV": 11, "5 eV": 7.7}, "colour_CIELAB": {"L*": 76, "a*": -1, "b*": 3, "C*": 3}, "sunlight_absorbed_by_an_opaque_piece_percent": 46, "daylight_through_a_10_nm_film_percent": 27, "width_of_hyperbolic_range_eV": 0.0, "absorption_of_a_small_sphere_in_water_um2_per_um3": {"400 to 700 nm": 17, "700 to 1350 nm": 7.4}, "mean_interband_ε2_from_800_to_2500_nm": 30}, "structure": {"cell": {"a": 4.139, "c": 9.756}, "sites": [["Y", "2g", 0, 0.5, 0.2288], ["Ni", "1a", 0, 0, 0], ["Ni", "1b", 0.5, 0.5, 0], ["Ni", "2g", 0, 0.5, 0.638], ["Sb", "1c", 0.5, 0.5, 0.5], ["As", "1d", 0, 0, 0.5], ["As", "2g", 0, 0.5, 0.874]], "relaxed_in": "r²SCAN", "starting_structure": "a calculated one from the Alexandria database"}, "ground_state": {"method": "r²SCAN", "program": "dft", "energy_above_hull_meV_per_atom": 126, "magnetic_order": "none"}, "notes_on_the_results": {"notes": ["The mean ε₁ first rises through zero at 1.52 eV, but with an ε₂ of 14 that is too damped to count as a plasmon. The lowest zero that is sharp, or has little loss, is the plasmon at 17.49 eV.", "Up to 8 eV, the mean ε₂ of the transitions between bands has local peaks of 12 at 3.9 eV and 10 at 6.4 eV. It is already over 1 at 0.3 eV, the lowest energy that is looked at, so no onset is given. A clear window, in which it stays under 1 just above the plasmon, is looked for only where the plasmon lies under 5 eV.", "At 633 nm, depending on the polarisation, it reflects 52% across c and 44% along c, a contrast of 8 points.", "The absorption of a small sphere of it in water has no strong, clear peak between 0.5 and 5 eV, but rises to 58 μm² per μm³ by 5 eV. The sphere's plasmon needs ε₁ near −3.5 and a small ε₂.", "From 2.11 eV to 3.00 eV, ε₁ is negative for one polarisation and positive for another, and that is the widest of several such stretches. But to count as hyperbolic it has to be larger in size than ε₂ in both, and no such range is 0.05 eV wide. Within that stretch it comes nearest at 2.67 eV, where ε is −0.94 + 14i across c and 0.98 + 14i along c."]}, "run_times": {"this_property": ["r²SCAN single point with independent-particle optics (10 atoms, 384 k-points, 192-point k-mesh for the optics, 158 bands, k·p interpolation between the k-points): 1.8 min on 4 vCPUs (AMD EPYC)."]}}